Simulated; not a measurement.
{"formula": "C4H12Cl2CoN20", "space_group": "P4nc", "property": "Bader charges", "method": {"name": "r²SCAN+rVV10, with Bader's analysis of the density", "program": "our DFT code", "known_error": "In our tests on over 100 crystals, our DFT code's and VASP's mean charges of an element differed by 0.01 e in the median, and by about 0.3 e at most, in perchlorates, where our DFT code's match a calculation with all the electrons."}, "notes": ["Sites are numbered by element in the order of the structure's list, and are given only where an element's atoms differ by 0.05 e or more.", "A Bader charge is not an oxidation state: in a salt it's usually smaller, and in an alloy it also counts how the atoms share the space.", "Our own script averages the atoms' charges, and gives any maximum of the density on a bond between two like atoms of a non-metal or metalloid to those atoms.", "The remaining notes are on the crystal's structure and ground state.", "Without a U, the gap in r²SCAN+rVV10 of a compound with moments on an open d shell can be several times too narrow.", "r²SCAN+rVV10 can choose the wrong magnetic order, or give one to a crystal that really has none."], "caution": "The crystal's structure or ground state is in some doubt; see the notes after the results.", "values": {"mean_charges_e": {"Co": 1.18, "C": 1.68, "N": -0.62, "H": 0.5, "Cl": -0.73}, "charges_of_unlike_sites_e": {"N1": -0.1, "N2": -0.07, "N3": -0.77, "N4": -0.88, "N5": -1.3}, "mean_basin_volumes_Å3": {"Co": 9.0, "C": 4.8, "N": 12.8, "H": 2.6, "Cl": 26.3}}, "structure": {"cell": {"a": 9.345, "c": 8.552}, "sites": [["Co", "2a", 0, 0, -0.0047], ["C", "8c", 0.2194, 0.2246, 0.0652], ["N", "8c", 0.0638, 0.2857, 0.8885], ["N", "8c", 0.1087, 0.3502, 0.3996], ["N", "8c", 0.1024, 0.179, 0.9884], ["N", "8c", 0.144, 0.253, 0.5094], ["N", "8c", 0.1547, 0.7023, 0.1705], ["H", "8c", 0.0671, 0.7451, 0.2219], ["H", "8c", 0.0779, 0.1702, 0.5398], ["H", "8c", 0.1205, 0.7034, 0.7279], ["Cl", "2a", 0, 0, 0.2906], ["Cl", "2a", 0, 0, 0.6884]], "relaxed_in": "r²SCAN+rVV10", "starting_structure": "a measured one from the Crystallography Open Database"}, "ground_state": {"method": "r²SCAN+rVV10", "program": "our DFT code", "energy_above_hull_meV_per_atom": 201, "magnetic_order": "antiferromagnetic"}, "notes_on_the_results": {"notes": ["The remaining notes are on the crystal's structure and ground state.", "Its volume ends 6% smaller than in the measured structure from which it began. The calculation leaves out thermal and zero-point expansion.", "An atom of Co has a shortest bond of 1.93 Å, against 2.13 in the starting structure. So it may have ended in a lower spin state than the real crystal's, and then the structure, moments and gap aren't the real one's."]}, "run_times": {"this_property": ["Our DFT code, r²SCAN+rVV10 single point with Bader charges (156 atoms, 32 k-points, spin-polarised): 18 min on 16 vCPUs (Intel Xeon)."]}}